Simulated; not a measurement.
{"formula": "Rh3Ir2Pt4", "space_group": "C2/m", "property": "Bader charges", "method": {"name": "r²SCAN, with Bader's analysis of the density", "program": "our DFT code", "known_error": "In our tests on over 100 crystals, our DFT code's and VASP's mean charges of an element differed by 0.01 e in the median, and by about 0.3 e at most, in perchlorates, where our DFT code's match a calculation with all the electrons."}, "notes": ["A Bader charge is not an oxidation state: in a salt it's usually smaller, and in an alloy it also counts how the atoms share the space.", "Our own script averages the atoms' charges, and gives any maximum of the density on a bond between two like atoms of a non-metal or metalloid to those atoms.", "Electrons between the atoms, as in an electride, count as an atom's unless the density has a maximum there.", "The values leave out spin–orbit coupling."], "values": {"mean_charges_e": {"Rh": 0.19, "Ir": 0.05, "Pt": -0.17}, "mean_basin_volumes_Å3": {"Rh": 13.2, "Ir": 14.7, "Pt": 15.4}}, "structure": {"cell": {"a": 11.603, "b": 3.866, "c": 6.137, "beta": 108.31}, "sites": [["Rh", "2a", 0, 0, 0], ["Rh", "4i", 0.1126, 0, 0.676], ["Ir", "4i", 0.3325, 0, 0.0032], ["Pt", "4i", 0.2223, 0, 0.3281], ["Pt", "4i", 0.4472, 0, 0.6718]], "relaxed_in": "r²SCAN", "starting_structure": "a calculated one from the Alexandria database"}, "ground_state": {"method": "r²SCAN", "program": "our DFT code", "energy_above_hull_meV_per_atom": 38, "magnetic_order": "none"}, "run_times": {"this_property": ["Our DFT code, r²SCAN single point with Bader charges (9 atoms, 784 k-points): 15 s on 16 vCPUs (AMD EPYC)."]}}